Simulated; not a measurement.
{"formula": "Cu4MnCl6F", "space_group": "F-43m", "property": "magnetic ordering temperature, exchange couplings and magnons", "method": {"name": "r²SCAN linear response, with a classical Monte Carlo", "program": "The DFT code and UppASD 6.0.2"}, "notes": ["The spins are turned slightly, with all the electrons free to relax, and the energy is mapped on E = −Σ J e·e over pairs of unit vectors, so a positive J favours parallel spins.", "The response leaves out the U with which the crystal was relaxed.", "The Curie–Weiss temperature is much rougher than an ordering temperature, and can have the wrong sign where couplings compete.", "A coupling's neighbours are the number of such pairs that an atom of its first site has, on average.", "The remaining notes are on the crystal's structure and ground state.", "r²SCAN binds monovalent Cu in halides too weakly against divalent Cu and the metal, by 0.3 to 0.5 eV for each Cu atom in our tests against measurement. So it makes the real CuCl, CuBr and CuI unstable, and halides with less Cu too stable.", "r²SCAN+U can choose the wrong magnetic order, or give one to a crystal that really has none."], "caution": "Some of these results are doubtful; see the notes after them.", "structure": {"cell": {"a": 10.232}, "sites": [["Cu", "16e", 0.3706, 0.3706, 0.3706], ["Mn", "4a", 0, 0, 0], ["Cl", "24f", 0.2447, 0, 0], ["F", "4c", 0.25, 0.25, 0.25]], "relaxed_in": "r²SCAN+U (U = 1.7 eV on Mn)", "starting_structure": "a calculated one, made by putting other elements into a structure from the Materials Project or the Crystallography Open Database and relaxing it with the learned potential PET-OMat"}, "values": {"curie_temperature_K": 132, "mean_field_temperature_K": 154, "curie_weiss_temperature_K": 154, "model_keeps_the_order": true, "magnon_bandwidth_meV": 24, "mean_spins_with_what_they_induce_μB": {"Mn": 4.0}, "chief_couplings": [{"pair": "Mn–Mn", "distance_Å": 7.24, "neighbours": 12, "J_meV": 2.61}, {"pair": "Mn–Mn", "distance_Å": 10.23, "neighbours": 6, "J_meV": 0.66}, {"pair": "Mn–Mn", "distance_Å": 12.53, "neighbours": 24, "J_meV": 0.12}]}, "ground_state": {"method": "r²SCAN+U", "program": "dft", "energy_above_hull_meV_per_atom": 113, "magnetic_order": "ferromagnetic"}, "notes_on_the_results": {"notes": ["An oxide or a halide without a gap is often a false metal, whose couplings can be far from the real crystal's.", "In this calculation it is a metal. The moment on Cu (0.15 μB) counts as induced, and not as a spin. Induced moments are by Hirshfeld's partitioning.", "All of one atom's couplings add up to: Mn +39.9 meV. The model fades them out between 12 and 24 Å, and each sum is of the faded ones, though the chief couplings are given whole.", "In the model this order is stable against every small turn, so no spiral, canting or other order lies lower.", "The magnons are from linear spin-wave theory without anisotropy, and the stiffness D of ħω = Dq² is 241 meV Å². That is an exchange stiffness A of 1.4 pJ/m. But the long waves depend too much on distant couplings for that to be given as a value. The higher magnons would be broadened by the electrons' spin flips.", "The response is on a k-mesh of 343 points, with a smearing of 0.1 eV.", "A metal's distant couplings converge slowly. In our test on 142 metals of up to 16 atoms, by the force theorem, a k-mesh 1.5 times as fine, with the couplings faded out by 36 Å, changed the mean-field temperature by a median 1%. It changed those stiffnesses and magnon speeds that we would give as values by a median 3%, and one in ten by over 14%, and it reversed the order's stability against small turns in 9 of the metals.", "The remaining notes are on the crystal's structure and ground state.", "The Mn ions lie on a symmetry axis and, by a rough count from the net moment, may have their d level partly filled. Uniform strains that split it led to no clearly lower state, but no run started from a Jahn–Teller distortion that alternates from ion to ion. So r²SCAN+U could have missed a gap that needs such a distortion, or an order of the orbitals or charges.", "The ground state's Fermi level lies less than 0.1 eV below a gap of about 1.8 eV, with 1 hole between them for every 12 atoms.", "The crystal comes out as a metal with its U, which suits insulators: a U favours moments, and an order of charges or orbitals that would open a gap can be missed."]}, "run_times": {"this_property": ["r²SCAN single point (12 atoms, 4×4×4 k-mesh, spin-polarised, light settings): 35 s on 4 vCPUs (AMD EPYC).", "r²SCAN single point with exchange couplings (12 atoms, 7×7×7 k-mesh, spin-polarised): 5.1 min on 8 vCPUs (Intel Xeon).", "UppASD, classical Heisenberg Monte Carlo temperature scan with the model's ground state and spin waves (1 spin and 112 couplings per cell, supercells of some thousands of spins): 2.1 min on 2 vCPUs (AMD EPYC).", "Together these used 47 vCPU-minutes."]}}